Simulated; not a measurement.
{"formula": "NbCoNiPt", "space_group": "Pmmm", "property": "orbital make-up of the electronic states", "method": {"name": "r²SCAN, with Löwdin's projections of the states", "program": "our DFT code", "known_error": "In our tests on 61 crystals, our DFT code and VASP agreed within 0.05 eV on a centre and 1 point on a share nine times in ten, but another choice of orbitals often changes a share by 10 to 60% of itself, and typically moves a centre by 0.1 eV, or by 0.3 for an early metal's d and 0.7 for a metal's p."}, "notes": ["Our DFT code projects the states on free atoms' orbitals, made orthogonal by Löwdin's method, and our own script averages over energy, so counts and shares are approximate.", "A shell's centre is the mean energy of the middle 80% of its filled states, over all its element's atoms, and its marks are the means around their 10% and 90% points. Its count includes its share of the bonds, so a formally empty shell has one too.", "Energies are from the Fermi level, and states are counted down to −12 eV, or −17 for Nb 4d. A shell may have gaps between its marks, so its centre is a mean and needn't be a level. Weight in a distant band can pull a mark far out, and the centre too.", "Densities of states are of both spins, and are converged to about 5%, except beside narrow peaks and in dips. Those at the Fermi level are averaged over about 0.1 eV, so beside a steep edge they take in its tail.", "The rest of the states lies in shells that aren't named, such as most elements' outer s, or in no orbital, as between the atoms. Most metals' empty p shells aren't projected on, so their neighbours' counts and shares take in part of that weight.", "These states are calculated without spin–orbit coupling, which would split Pt 5d.", "The remaining notes are on the crystal's structure and ground state.", "r²SCAN puts the magnetic metals Cr, Fe and Co too low in energy beside many of their compounds, so one that has been made can seem unstable, most of all where that element is among its competing phases.", "r²SCAN can give a metal moments that are too large, or that the real one lacks, and can choose the wrong order."], "values": {"filled_shells": {"Nb 4d": {"electrons_per_atom": 4.3, "centre_eV": -3.74, "lower_mark_eV": -6.3, "upper_mark_eV": -1.2}, "Co 3d": {"electrons_per_atom": 7.9, "centre_eV": -2.31, "lower_mark_eV": -4.5, "upper_mark_eV": -0.9}, "Ni 3d": {"electrons_per_atom": 8.8, "centre_eV": -2.43, "lower_mark_eV": -4.4, "upper_mark_eV": -1.2}, "Pt 5d": {"electrons_per_atom": 8.9, "centre_eV": -4.73, "lower_mark_eV": -6.2, "upper_mark_eV": -2.0}}, "states_at_the_fermi_level_per_eV_per_atom": 0.31, "mean_states_per_eV_per_atom_in_ranges_from_the_fermi_level": {"−1.5 to 0 eV": 0.78, "−0.3 to 0 eV": 0.3, "0 to 0.3 eV": 0.72, "0 to 1.5 eV": 1.21}, "shares_at_the_fermi_level_percent": {"Nb 4d": 41, "Co 3d": 21, "Ni 3d": 18, "Pt 5d": 10, "the rest": 10}, "states_at_the_fermi_level_per_eV_per_atom_of_its_element": {"Nb 4d": 0.5, "Co 3d": 0.26, "Ni 3d": 0.22, "Pt 5d": 0.12}}, "structure": {"cell": {"a": 3.639, "b": 3.767, "c": 3.879}, "sites": [["Nb", "1a", 0, 0, 0], ["Co", "1f", 0.5, 0.5, 0], ["Ni", "1d", 0.5, 0, 0.5], ["Pt", "1g", 0, 0.5, 0.5]], "relaxed_in": "r²SCAN", "starting_structure": "a calculated one from the Alexandria database"}, "ground_state": {"method": "r²SCAN", "program": "our DFT code", "energy_above_hull_meV_per_atom": 82, "magnetic_order": "antiferromagnetic"}, "notes_on_the_results": {"notes": ["Within 1.5 eV of the Fermi level the density of states, per eV and atom and averaged over about 0.1 eV, is highest (1.61) at +1.15 eV. It stays above half of that from +0.18 to +1.43 eV. Within 1.5 eV of the Fermi level it is lowest (0.27) at −0.05 eV."]}, "run_times": {"this_property": ["Our DFT code, r²SCAN single point with density of states (8 atoms, 490 k-points, 2,592-point k-mesh for the density of states, spin-polarised): 38 s on 16 vCPUs (AMD EPYC)."]}}